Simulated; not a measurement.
{"formula": "Ga2Se2S", "space_group": "Cc", "property": "phonon spectrum", "method": {"name": "harmonic phonons by finite displacements in r²SCAN", "program": "The DFT code for the forces and phonopy 4.13 for the dynamical matrices, with our own scripts for the force constants, their interpolation and the sums", "known_error": "In our tests of r²SCAN on insulators without moments, the highest optical frequency at Γ, without any longitudinal shift, was typically 1.3% from the measured one (91 crystals) and the entropy at 298 K 1.2% (62), with nine in ten within about 6 and 4%, but one soft polar mode was 30% too low. Those tests had phonopy's usual interpolation, and not this one, which hasn't been tested against measurement. It's least sure for the softest sound waves, which it can make too stiff or too soft, and so for the displacements, above all in layers, chains or molecules."}, "notes": ["The force constants are from frozen waves at 6 distinct wavevectors, on a superlattice that is at least 13 Å across.", "The LO–TO splitting is from Born charges and ε∞ found by perturbation theory with r²SCAN.", "The optical frequencies at Γ are without the shift of the longitudinal modes.", "The sums over the modes are given whether or not the crystal survives to each temperature, and leave out anharmonicity and thermal expansion.", "An instability between the calculated wavevectors could be missed, as could a weak one to a uniform strain.", "The Debye temperature is that of a Debye spectrum with the same mean frequency, and can lie far from the usual one, which rests on the sound waves.", "Wavevectors q are in the reciprocal axes of the conventional cell.", "The remaining notes are on the crystal's structure and ground state.", "The gap in r²SCAN is typically 20 to 30% too narrow, by our tests."], "values": {"has_imaginary_modes": false, "highest_frequency_cm-1": 415, "optical_frequencies_at_gamma_cm-1": [60, 64, 83, 84, 91, 95, 107, 120, 122, 132, 138, 171, 208, 209, 214, 216, 217, 219, 220, 231, 233, 233, 237, 363, 368, 390, 391], "highest_longitudinal_frequency_at_gamma_cm-1": 415, "frequencies_at_zone_boundary_cm-1": {"q = (1/2, 1/2, 0)": [40, 52, 68, 74, 82, 83, 87, 89, 93, 103, 109, 114, 119, 134, 169, 203, 207, 212, 214, 219, 220, 224, 228, 238, 241, 253, 365, 372, 393, 408], "q = (0, 0, 1/2)": [45, 45, 50, 50, 87, 87, 100, 100, 109, 109, 119, 119, 130, 130, 175, 175, 205, 205, 215, 215, 224, 224, 235, 235, 252, 252, 368, 368, 391, 391], "q = (1/2, 1/2, 1/2)": [50, 64, 67, 72, 74, 87, 92, 99, 102, 104, 109, 115, 123, 128, 176, 183, 196, 209, 214, 217, 222, 229, 236, 240, 242, 256, 366, 368, 394, 402], "q = (1, 0, 0)": [52, 59, 61, 69, 81, 88, 92, 95, 100, 103, 105, 119, 120, 134, 182, 190, 199, 204, 214, 216, 217, 226, 234, 240, 244, 255, 364, 376, 391, 400], "q = (1, 0, 1/2)": [58, 58, 62, 62, 85, 85, 90, 90, 98, 98, 114, 114, 121, 121, 187, 187, 203, 203, 214, 214, 225, 225, 241, 241, 252, 252, 367, 367, 395, 395]}, "dispersion_cm-1": {"(ζ, 0, 0)": {"ζ = 0": [0, 0, 0, 61, 64, 83, 84, 91, 95, 107, 121, 124, 132, 138, 171, 208, 210, 214, 216, 217, 219, 220, 231, 233, 237, 256, 363, 374, 390, 398], "ζ = 1/2*": [37, 37, 51, 64, 78, 82, 83, 98, 99, 101, 112, 121, 125, 138, 175, 202, 202, 209, 215, 217, 217, 223, 233, 238, 241, 255, 363, 375, 391, 399], "ζ = 1": [52, 59, 61, 69, 81, 88, 92, 95, 100, 103, 105, 119, 120, 134, 182, 190, 199, 204, 214, 216, 217, 226, 234, 240, 244, 255, 364, 376, 391, 400]}, "(0, ζ, 0)": {"ζ = 0": [0, 0, 0, 60, 64, 84, 84, 91, 95, 107, 121, 122, 132, 142, 171, 208, 209, 214, 216, 219, 220, 229, 231, 233, 235, 242, 363, 368, 390, 415], "ζ = 1/2*": [49, 51, 67, 71, 77, 80, 85, 94, 96, 101, 108, 113, 121, 134, 172, 202, 209, 211, 214, 219, 221, 227, 228, 234, 244, 248, 365, 372, 394, 407], "ζ = 1": [52, 59, 61, 69, 81, 88, 92, 95, 100, 103, 105, 119, 120, 134, 182, 190, 199, 204, 214, 216, 217, 226, 234, 240, 244, 255, 364, 376, 391, 400]}, "(0, 0, ζ)": {"ζ = 0": [0, 0, 0, 61, 64, 83, 87, 91, 101, 107, 121, 122, 132, 138, 173, 208, 214, 215, 217, 219, 219, 224, 231, 233, 237, 259, 363, 372, 390, 390], "ζ = 1/4*": [27, 28, 58, 59, 60, 83, 86, 100, 105, 113, 118, 125, 126, 136, 171, 194, 208, 211, 215, 216, 221, 226, 233, 234, 245, 257, 364, 371, 390, 391], "ζ = 1/2": [45, 45, 50, 50, 87, 87, 100, 100, 109, 109, 119, 119, 130, 130, 175, 175, 205, 205, 215, 215, 224, 224, 235, 235, 252, 252, 368, 368, 391, 391]}}, "density_of_states": {"bin_width_cm-1": 25, "percent_of_modes": [0, 3, 10, 15, 13, 4, 2, 5, 17, 13, 3, 0, 0, 0, 7, 5, 2]}, "mean_frequency_cm-1": 180, "mean_frequency_by_element_cm-1": {"Ga": 175, "Se": 155, "S": 240}, "debye_temperature_of_the_mean_frequency_K": 346, "widest_gap_cm-1": 104, "branch_groups": [{"branches": 14, "range_cm-1": [0, 142], "kinetic_energy_percent": {"Se": 41, "Ga": 40, "S": 19}}, {"branches": 12, "range_cm-1": [168, 259], "kinetic_energy_percent": {"Se": 52, "Ga": 43}}, {"branches": 2, "range_cm-1": [363, 376], "kinetic_energy_percent": {"S": 62, "Ga": 37}}, {"branches": 2, "range_cm-1": [390, 415], "kinetic_energy_percent": {"S": 76, "Ga": 24}}], "zero_point_energy_meV_per_atom": 33.6, "vibrational_free_energy_meV_per_atom": {"50 K": 33, "100 K": 29, "200 K": 9, "298 K": -21, "600 K": -155, "1000 K": -393}, "vibrational_entropy_J_per_K_mol_atoms": {"50 K": 4.2, "100 K": 12.1, "200 K": 24.9, "298 K": 33.7, "600 K": 50.5, "1000 K": 63.0}, "isochoric_heat_capacity_J_per_K_mol_atoms": {"50 K": 7.7, "100 K": 15.1, "200 K": 21.2, "298 K": 23.1, "600 K": 24.4, "1000 K": 24.8}, "isochoric_specific_heat_at_298_K_J_per_g_K": 0.35, "mean_on_site_force_constant_N_per_m": {"Ga": 165, "Se": 135, "S": 145}, "rms_displacement_along_one_axis_at_298_K_Å": {"Ga": 0.104, "Se": 0.1, "S": 0.123}, "rms_displacement_along_one_axis_at_0_K_Å": {"Ga": 0.045, "Se": 0.043, "S": 0.059}, "rms_displacement_by_axis_at_298_K_Å": {"Ga": {"a": 0.106, "b": 0.104, "c": 0.1}, "Se": {"a": 0.103, "b": 0.102, "c": 0.093}, "S": {"a": 0.122, "b": 0.111, "c": 0.15}}}, "structure": {"cell": {"a": 11.625, "b": 6.636, "c": 7.375, "beta": 120.89}, "sites": [["Ga", "4a", 0, 0.0615, 0], ["Ga", "4a", 0.1574, 0.3972, 0.4925], ["Se", "4a", 0.0217, 0.4161, 0.1071], ["Se", "4a", 0.3595, 0.3997, 0.1147], ["S", "4a", 0.1965, 0.0894, 0.6265]], "relaxed_in": "r²SCAN", "starting_structure": "a calculated one from the Open Quantum Materials Database"}, "ground_state": {"method": "r²SCAN", "program": "dft", "energy_above_hull_meV_per_atom": 4, "magnetic_order": "none"}, "notes_on_the_results": {"notes": ["For the interpolation, each force constant, apart from the dipoles' part, which is summed by Ewald's method, is shared among its pair's periodic images, with weights that fall as the seventh power of their distance, and the shares are then adjusted to meet Born and Huang's conditions of rotational invariance and zero stress. That leaves the modes at the superlattice's own wavevectors as they were calculated.", "The zone's boundary is listed only where a wave doubles the cell. The softest mode there has 50% of its kinetic energy on Se and 43% on Ga.", "The dispersion's lines are in the reciprocal axes of the conventional cell, and run from Γ up to the wave that doubles the primitive cell. A point with * is interpolated, which is least sure for the lowest branches, and can make a real mode imaginary, or an imaginary one real. At ζ = 0 the longitudinal modes have their shift for that direction."]}, "run_times": {"this_property": ["r²SCAN single point, 31 runs (10 atoms, 128 k-points): 26 to 46 s each on 4 vCPUs (AMD EPYC), summing to 20 min.", "r²SCAN single point, 107 runs (20 atoms, 64 k-points): 13 to 27 s each on 16 vCPUs (AMD EPYC), summing to 39 min.", "r²SCAN DFPT permittivity and Born charges with their ground state (10 atoms, 4×4×4 k-mesh, further k-points of its own for the field's response): 48 s on 16 vCPUs (AMD EPYC).", "phonopy, phonon spectrum and thermal properties from given force constants (10 atoms): 4 s on 4 vCPUs (AMD EPYC).", "phonopy, phonon spectrum and thermal properties from given force constants (10 atoms): 29 s on 1 vCPU (Intel Xeon).", "phonopy, phonon density of states from given force constants (10 atoms): 12 s on 1 vCPU (Intel Xeon).", "phonopy, phonon dispersion from given force constants (10 atoms): 1 s on 1 vCPU (Intel Xeon).", "Together these used 12 vCPU-hours."]}}